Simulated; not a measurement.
{"formula": "AlTa3S6", "space_group": "P6_3/mcm", "property": "relaxed structure and formation energy", "method": {"name": "r²SCAN", "program": "dft", "known_error": "On compounds other than oxides and halides in our tests, it missed measured formation enthalpies by 0.06 eV per atom and volumes by 1.6% on average. Its competing phases and elements may have used any of our builds. Put on one zero, their energies agreed within 0.13 meV per atom in nine of ten, but about one magnetic run in fifty ended in another state."}, "notes": ["A learned potential took the relaxation's first steps, and DFT finished it. No distortion of lower symmetry was looked for, except any that an order of spins or orbitals brings, so the crystal may be unstable against one.", "The values with spin–orbit coupling rest on a further run, with no atom moved. All the others leave it out.", "The hull is built from a list of measured and predicted phases of these elements, in the same method. Most of those were relaxed by a learned potential and then loosely by DFT, which in a few left the potential's cell as it was.", "In our tests the cohesive energies of 22 transition metals missed by 0.4 eV per atom on average, and a compound carries its elements' errors in proportion.", "A label such as Ta1 counts that element's sites, in the structure's order.", "The formation energy is relative to fcc Al, bcc Ta and orthorhombic S₈.", "Our list of phases has no other structure of this formula, so none was compared."], "caution": "Some of these results are doubtful; see the notes after them.", "values": {"formation_energy_eV_per_atom": -1.253, "energy_above_hull_meV_per_atom": 0, "cohesive_energy_eV_per_atom": 5.77, "band_gap_eV": 0.0, "states_at_fermi_level_per_eV_per_atom": 0.03, "unenhanced_sommerfeld_coefficient_mJ_per_K2_per_mol_of_atoms": 0.07, "density_g_per_cm3": 7.28, "volume_Å3_per_atom": 17.39, "magnetic_order": "none", "formation_energy_with_spin_orbit_eV_per_atom": -1.246, "band_gap_with_spin_orbit_eV": 0.0, "states_at_fermi_level_with_spin_orbit_per_eV_per_atom": 0.03, "dimensions_of_bonding": 3, "is_polar": false, "nearest_neighbours_Å": {"Al–S": 2.41, "Ta–S": 2.48}, "neighbours": {"Al": "6 S at 2.41 Å and 2 Ta at 3.04 Å [AlS₆ octahedron]", "Ta1": "6 S at 2.49 Å, 2 Al at 3.04 Å and 6 Ta at 3.32 Å [TaS₆ trigonal prism]", "Ta2": "6 S at 2.48 Å and 6 Ta at 3.32 Å [TaS₆ trigonal prism]", "S": "1 Al at 2.41 Å and 3 Ta (2 at 2.48 and 1 at 2.49 Å)"}, "lowest_mixture_of_other_formulas": [{"formula": "AlTa4S8", "space_group": "P6_3/mmc", "share_of_atoms": 0.955, "formation_energy_eV_per_atom": -1.263, "structure_is_by_analogy": true}, {"formula": "TaAl3", "space_group": "I4/mmm", "share_of_atoms": 0.025, "formation_energy_eV_per_atom": -0.369, "structure_is_from": "the Materials Project"}, {"formula": "Al2S3", "space_group": "I4_1/amd", "share_of_atoms": 0.02, "formation_energy_eV_per_atom": -1.244, "structure_is_from": "the Materials Project"}], "energy_above_that_mixture_meV_per_atom": -12}, "structure": {"cell": {"a": 5.746, "c": 12.162}, "sites": [["Al", "2b", 0, 0, 0], ["Ta", "2a", 0, 0, 0.25], ["Ta", "4c", "1/3", "2/3", 0.25], ["S", "12k", 0.3347, 0, 0.1197]], "relaxed_in": "r²SCAN", "before_relaxation": {"source": "a guess, made by putting other elements into another crystal's structure, and relaxing or resizing it with learned potentials", "space_group": "P6_3/mcm", "cell": {"a": 5.733, "c": 12.297}, "sites": [["Al", "2b", 0, 0, 0], ["Ta", "2a", 0, 0, 0.25], ["Ta", "4c", "1/3", "2/3", 0.25], ["S", "12k", 0.3326, 0, 0.1202]]}}, "notes_on_the_results": {"notes": ["The states at the Fermi level are averaged over about 0.1 eV. Its bands overlap so little that this average may be what gives it most of them, so they and the Sommerfeld coefficient are only rough.", "Through its 6 S, Al shares faces with 2 Ta, and corners with 12 Ta. Through its 6 S, Ta1 shares faces with 2 Al, and edges with 6 Ta. Through its 6 S, Ta2 shares edges with 6 Ta, and corners with 6 Al.", "The relaxed crystal is itself among the listed phases, one built by analogy with a form of PbTa₃S₆.", "No lower state came from starting with parallel spins.", "It has no gap, as the valence and conduction bands overlap, by at least 0.07 eV.", "With spin–orbit coupling it has no gap, as the valence and conduction bands overlap by at least 0.07 eV. Without it there is none, as they overlap by at least 0.07 eV. The two overlaps come from different k-points, so a change in them needn't all be the coupling's.", "Its bands, in r²SCAN, touch or overlap only slightly, and that functional can close a real gap."]}, "run_times": {"relaxation_and_ground_state": ["The learned potential PET-MAD, first guess at the structure, which DFT may not use (20 atoms): 14 s on 4 vCPUs (AMD EPYC).", "r²SCAN single point, 4 runs (20 atoms): from 9 s (108 k-points, light settings) to 17 s (108 k-points, spin-polarised, light settings) on 4 vCPUs (AMD EPYC), summing to 59 s.", "r²SCAN single point (20 atoms, 324 k-points): 8 s on 16 vCPUs (AMD EPYC).", "r²SCAN relaxation (20 atoms, 147 k-points, 6 steps): 7 s on 16 vCPUs (AMD EPYC).", "r²SCAN single point with band energies, 2 runs (20 atoms, 196 k-points): 8 s (bands at 76 k-points) and 15 s (bands at 199 k-points) on 16 vCPUs (AMD EPYC).", "r²SCAN single point with band energies (20 atoms, 196 k-points, bands at 8 k-points): 18 s on 4 vCPUs (AMD EPYC).", "r²SCAN single point with density of states (20 atoms, 75 k-points, 600-point k-mesh for the density of states): 9 s on 16 vCPUs (AMD EPYC).", "r²SCAN+SOC single point with density of states (20 atoms, 75 k-points, 600-point k-mesh for the density of states): 1.7 min on 16 vCPUs (AMD EPYC).", "r²SCAN+SOC single point with band energies (20 atoms, 75 k-points, bands at 10 k-points): 12 s on 16 vCPUs (AMD EPYC).", "Together these used 49 vCPU-minutes."]}}